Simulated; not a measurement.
{"formula": "Pd8SnTe2", "space_group": "Cm", "property": "Bader charges", "method": {"name": "r²SCAN, with Bader's analysis of the density", "program": "our DFT code", "known_error": "In our tests on over 100 crystals, our DFT code's and VASP's mean charges of an element differed by 0.01 e in the median, and by about 0.3 e at most, in perchlorates, where our DFT code's match a calculation with all the electrons."}, "notes": ["A Bader charge is not an oxidation state: in a salt it's usually smaller, and in an alloy it also counts how the atoms share the space.", "Our own script averages the atoms' charges, and gives any maximum of the density on a bond between two like atoms of a non-metal or metalloid to those atoms.", "Electrons between the atoms, as in an electride, count as an atom's unless the density has a maximum there.", "The values leave out spin–orbit coupling."], "structure": {"cell": {"a": 7.67, "b": 12.926, "c": 4.514, "beta": 121.94}, "sites": [["Pd", "2a", 0, 0, 0], ["Pd", "2a", 0.2958, 0, 0.7547], ["Pd", "4b", 0.1488, 0.3812, 0.0313], ["Pd", "4b", 0.3414, 0.1594, 0.2234], ["Pd", "4b", 0.3641, 0.2967, 0.7376], ["Sn", "2a", 0.6046, 0, 0.4933], ["Te", "4b", 0.0646, 0.1603, 0.43]], "relaxed_in": "r²SCAN", "starting_structure": "a calculated one from the Alexandria database"}, "values": {"mean_charges_e": {"Pd": -0.18, "Sn": 0.8, "Te": 0.33}, "mean_basin_volumes_Å3": {"Pd": 16.9, "Sn": 16.5, "Te": 19.1}}, "ground_state": {"method": "r²SCAN", "program": "our DFT code", "energy_above_hull_meV_per_atom": 32, "magnetic_order": "none"}, "notes_on_the_results": {"notes": ["The remaining notes are on the crystal's structure and ground state.", "Another structure of this formula, one from Alexandria in space group C2/m, lies 17 meV per atom below the crystal."]}, "run_times": {"this_property": ["Our DFT code, r²SCAN single point with Bader charges (11 atoms, 432 k-points): 43 s on 16 vCPUs (Intel Xeon)."]}}